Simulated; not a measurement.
{"formula": "RhGe2", "space_group": "I4/mcm", "property": "plasma frequency and Fermi velocity", "method": {"name": "r²SCAN", "program": "The DFT code and BoltzTraP2 26.3.1", "known_error": "In our tests on 28 metals, its plasma frequencies missed the measured ones by 13% in the median and were mostly too high, most of all in the magnets Fe and FeSn, at 1.7 and 2.6 times the measured."}, "notes": ["BoltzTraP2 interpolated the bands from 196 irreducible k-points. The sums over the Fermi surface are at 300 K, without spin–orbit coupling. The plasma frequency is Drude's, unscreened. All electrons are taken to have one mean free path λ, which isn't calculated. Correlations that make electrons heavier are left out."], "values": {"plasma_frequency_eV": 5.44, "rms_fermi_velocity_1e5_m_per_s": 7.22, "resistivity_times_mean_free_path_1e-16_ohm_m2": 12.9, "lowest_plasma_frequency_eV": 4.92, "highest_plasma_frequency_eV": 5.69, "resistivity_times_mean_free_path_along_best_axis_1e-16_ohm_m2": 11.9, "resistivity_times_mean_free_path_along_worst_axis_1e-16_ohm_m2": 15.7}, "structure": {"cell": {"a": 5.852, "c": 5.494}, "sites": [["Rh", "4a", 0, 0, 0.25], ["Ge", "8h", 0.1531, 0.6531, 0]], "relaxed_in": "r²SCAN", "starting_structure": "a calculated one from the Alexandria database"}, "ground_state": {"method": "r²SCAN", "program": "dft", "energy_above_hull_meV_per_atom": 123, "magnetic_order": "none"}, "notes_on_the_results": {"notes": ["The plasma frequency is 5.69 eV in the ab plane and 4.92 along c, with a root mean square of 5.44. On their own k-mesh, these sums have 0.34 states per eV and atom at the Fermi level.", "The resistivity times λ is 11.9 × 10⁻¹⁶ Ω m² in the ab plane and 15.7 along c, with a harmonic mean of 12.9.", "The remaining notes are on the crystal's structure and ground state.", "Another structure of this formula, one built by analogy in space group Cmce, lies 57 meV per atom below the crystal."]}, "run_times": {"this_property": ["r²SCAN single point with band energies, 3 runs (6 atoms, 8×8×8 k-mesh): from 11 s (bands at 84 k-points) to 20 s (bands at 320 k-points) on 4 vCPUs (Intel Xeon), summing to 51 s.", "BoltzTraP2, band interpolation and Boltzmann transport, 2 runs (6 atoms, 4 bands): 7 s (84 irreducible k-points) and 7 s (196 irreducible k-points) on 4 vCPUs (AMD EPYC).", "Together these used 4.3 vCPU-minutes."]}}